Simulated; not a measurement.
{"formula": "Sc4GeAsS2", "space_group": "P2/m", "property": "Bader charges", "method": {"name": "r²SCAN, with Bader's analysis of the density", "program": "our DFT code", "known_error": "In our tests on over 100 crystals, our DFT code's and VASP's mean charges of an element differed by 0.01 e in the median, and by about 0.3 e at most, in perchlorates, where our DFT code's match a calculation with all the electrons."}, "notes": ["A Bader charge is not an oxidation state: in a salt it's usually smaller, and in an alloy it also counts how the atoms share the space.", "Our own script averages the atoms' charges, and gives any maximum of the density on a bond between two like atoms of a non-metal or metalloid to those atoms.", "Electrons between the atoms, as in an electride, count as an atom's unless the density has a maximum there."], "structure": {"cell": {"a": 6.573, "b": 3.79, "c": 6.581, "beta": 109.41}, "sites": [["Sc", "2m", 0.2477, 0, 0.7519], ["Sc", "2n", 0.2476, 0.5, 0.2488], ["Ge", "1a", 0, 0, 0], ["As", "1e", 0.5, 0.5, 0], ["S", "1f", 0, 0.5, 0.5], ["S", "1g", 0.5, 0, 0.5]], "relaxed_in": "r²SCAN", "starting_structure": "a calculated one from the Alexandria database"}, "values": {"mean_charges_e": {"Sc": 1.65, "Ge": -1.84, "As": -1.75, "S": -1.51}, "mean_basin_volumes_Å3": {"Sc": 11.0, "Ge": 29.1, "As": 29.0, "S": 26.2}}, "ground_state": {"method": "r²SCAN", "program": "our DFT code", "energy_above_hull_meV_per_atom": 10, "magnetic_order": "none"}, "run_times": {"this_property": ["Our DFT code, r²SCAN single point with Bader charges (8 atoms, 616 k-points): 13 s on 16 vCPUs (AMD EPYC)."]}}